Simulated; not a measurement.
{"formula": "Rb2SrTlSb2", "space_group": "Pmc2_1", "property": "Mössbauer parameters", "of": {"nucleus": "121Sb"}, "method": {"name": "r²SCAN+rVV10", "program": "dft", "known_error": "In our tests its isomer shifts missed 16 measured ones by 0.5 mm/s on average, and its quadrupole couplings missed 83 measured ones of various elements, three of them Sb's, by 10% in the median."}, "notes": ["The parameters are for atoms at rest. Velocities are for the γ ray of 37.13 keV. The coupling is eQVzz, for the ground level's tabulated quadrupole moment Q of −543 mb (Stone, IAEA, INDC(NDS)-0833, 2021). A site's number counts its element's sites in the structure's order.", "The isomer shift is against InSb, from the density at the nucleus by a straight line that is fitted to the measured shifts of 16 sites. In our tests that line put InSb itself at +0.47 mm/s, and not at zero. How well it ranks similar crystals hasn't been tested.", "Spin–orbit coupling is left out, which can move the gradients at and beside Tl and Sb. In our tests it moved some heavy elements' by next to nothing, and Bi's in Bi₂Se₃ by over half."], "structure": {"cell": {"a": 5.561, "b": 9.819, "c": 8.075}, "sites": [["Rb", "2a", 0, 0.1547, 0], ["Rb", "2b", 0.5, 0.0663, 0.3035], ["Sr", "2a", 0, 0.4787, 0.2998], ["Tl", "2b", 0.5, 0.3157, 0.6482], ["Sb", "2a", 0, 0.2119, 0.5619], ["Sb", "2b", 0.5, 0.3828, 0.0324]], "relaxed_in": "r²SCAN+rVV10", "starting_structure": "a calculated one from the Alexandria database"}, "values": {"sites": {"Sb1": {"isomer_shift_mm_per_s": -0.15, "quadrupole_coupling_mm_per_s": -15.13, "Vzz_1e21_V_per_m2": 34.5, "asymmetry": 0.26, "Vzz_axis": "along a"}, "Sb2": {"isomer_shift_mm_per_s": 0.43, "quadrupole_coupling_mm_per_s": -7.95, "Vzz_1e21_V_per_m2": 18.1, "asymmetry": 0.69, "Vzz_axis": "at 35° to its shortest bond (to Tl)"}}, "mean_isomer_shift_mm_per_s": 0.14}, "ground_state": {"method": "r²SCAN+rVV10", "program": "dft", "energy_above_hull_meV_per_atom": 32, "magnetic_order": "none"}, "notes_on_the_results": {"notes": ["By Löwdin's projections, Sb1's valence shell holds 1.63 s and 4.08 p electrons, of which the p orbital along the axis of Vzz holds 1.04 electrons, and the two across it 1.52 each on average; Sb2's valence shell holds 1.59 s and 3.98 p electrons, of which the p orbital along the axis of Vzz holds 1.14 electrons, and the two across it 1.42 each on average. These counts move charge from anions to cations, so they compare only between sites with like neighbours, and to about 0.03 electron. In our tests such counts followed large changes of a gradient, but not always those of about 10%. In a few test crystals an s electron was worth about −19 mm/s of shift, and a p electron +1."]}, "run_times": {"this_property": ["r²SCAN+rVV10 single point with electric field gradients, 2 runs (12 atoms): 29 s (200 k-points) and 34 s (420 k-points) on 16 vCPUs (Intel Xeon).", "r²SCAN+rVV10 single point (12 atoms, 200 k-points): 31 s on 16 vCPUs (Intel Xeon).", "Together these used 25 vCPU-minutes."]}}